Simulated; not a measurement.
{"formula": "GaTe", "space_group": "P-6m2", "property": "electronic permittivity and Born charges", "method": {"name": "HSE06 perturbation theory, with the ions held, on the structure from r²SCAN+rVV10", "program": "dft", "known_error": "In our tests of HSE06 on 19 crystals without moments, the electronic permittivity was typically 2% from the measured one, and at worst 35% too low."}, "notes": ["The indices and the reflectance, at normal incidence, hold well below the gap and above the vibrations, and the polarisability is by Clausius and Mossotti's relation. A single permittivity is a mean over directions, and the single index and the reflectance follow from the mean electronic permittivity. The principal indices are listed lowest first, and the birefringence is their spread.", "Tensors have x along a and y in the plane of a and b, and a Born tensor is that of the atom at its site's listed position, with a row for each direction of the field. An element's sites are numbered in the structure's order.", "The structure's stability wasn't tested in HSE06.", "The values leave out spin–orbit coupling.", "The remaining notes are on the crystal's structure and ground state.", "Without spin–orbit coupling, a narrow gap in r²SCAN+rVV10 of a compound of Sb, Te, Hg or Tl can be too wide as well as too narrow."], "caution": "Some of these results are doubtful; see the notes after them.", "structure": {"cell": {"a": 4.071, "c": 16.916}, "sites": [["Ga", "2g", 0, 0, 0.0717], ["Ga", "2h", "1/3", "2/3", 0.4283], ["Te", "2g", 0, 0, 0.354], ["Te", "2i", "2/3", "1/3", 0.1461]], "relaxed_in": "r²SCAN+rVV10", "starting_structure": "a calculated one from the Alexandria database"}, "values": {"electronic_permittivity": 8.25, "refractive_index": 2.87, "principal_refractive_indices": [2.593, 3.002, 3.002], "birefringence": 0.41, "reflectance_below_the_gap": 0.234, "electronic_polarisability_Å3_per_formula_unit": 10.3, "electronic_permittivity_tensor": [[9.01, 0, 0], [0, 9.01, 0], [0, 0, 6.72]], "born_charges_e": [{"site": "Ga1", "mean": 1.69, "tensor": [[2.14, 0, 0], [0, 2.14, 0], [0, 0, 0.81]]}, {"site": "Ga2", "mean": 1.71, "tensor": [[2.15, 0, 0], [0, 2.15, 0], [0, 0, 0.84]]}, {"site": "Te1", "mean": -1.69, "tensor": [[-2.13, 0, 0], [0, -2.13, 0], [0, 0, -0.8]]}, {"site": "Te2", "mean": -1.72, "tensor": [[-2.15, 0, 0], [0, -2.15, 0], [0, 0, -0.85]]}]}, "measured": ["Measured on GaTe (C2/m): electronic permittivity 6.2."], "ground_state": {"method": "r²SCAN+rVV10", "program": "dft", "energy_above_hull_meV_per_atom": 0, "magnetic_order": "none"}, "notes_on_the_results": {"notes": ["Those differ slightly, which adds to the error of any difference between the runs, and can by itself fail a check.", "The field's first k-mesh was too coarse, so HSE06's response is from a finer one.", "Where the gap without exact exchange is narrow or closed, as it is here, HSE06's electronic permittivity can be far off."]}, "run_times": {"this_property": ["HSE06 single point (8 atoms, 54 k-points): 29 s on 16 vCPUs (Intel Xeon).", "HSE06 DFPT permittivity and Born charges with their ground state (8 atoms, 54 k-points): 5.7 min on 32 vCPUs (AMD EPYC).", "r²SCAN DFPT permittivity and Born charges with their ground state (8 atoms, 54 k-points): 3.0 min on 4 vCPUs (Intel Xeon).", "r²SCAN DFPT permittivity and Born charges with their ground state (8 atoms, 128 k-points, 432-point k-mesh for the density and further k-points of its own for the field's response): 83 s on 16 vCPUs (Intel Xeon).", "HSE06 DFPT permittivity and Born charges with their ground state (8 atoms, 162 k-points, further k-points of its own for the field's response): 4.7 min on 32 vCPUs (Intel Xeon).", "Together these used 6.2 vCPU-hours."]}}